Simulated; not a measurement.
{"formula": "BaMg2NiZn", "space_group": "P4/mmm", "property": "Bader charges", "method": {"name": "r²SCAN, with Bader's analysis of the density", "program": "our DFT code", "known_error": "In our tests on over 100 crystals, our DFT code's and VASP's mean charges of an element differed by 0.01 e in the median, and by about 0.3 e at most, in perchlorates, where our DFT code's match a calculation with all the electrons."}, "notes": ["A Bader charge is not an oxidation state: in a salt it's usually smaller, and in an alloy it also counts how the atoms share the space.", "Our own script averages the atoms' charges, and gives any maximum of the density on a bond between two like atoms of a non-metal or metalloid to those atoms.", "Electrons between the atoms, as in an electride, count as an atom's unless the density has a maximum there."], "caution": "The crystal's structure or ground state is in some doubt; see the notes after the results.", "structure": {"cell": {"a": 4.964, "c": 4.852}, "sites": [["Ba", "1a", 0, 0, 0], ["Mg", "2e", 0, 0.5, 0.5], ["Ni", "1d", 0.5, 0.5, 0.5], ["Zn", "1c", 0.5, 0.5, 0]], "relaxed_in": "r²SCAN", "starting_structure": "a calculated one from the Alexandria database"}, "values": {"mean_charges_e": {"Ba": 0.99, "Mg": 1.15, "Ni": -2.86, "Zn": -0.43}, "mean_basin_volumes_Å3": {"Ba": 30.4, "Mg": 11.8, "Ni": 40.1, "Zn": 25.4}}, "ground_state": {"method": "r²SCAN", "program": "our DFT code", "energy_above_hull_meV_per_atom": 103, "magnetic_order": "ferromagnetic"}, "notes_on_the_results": {"notes": ["The remaining notes are on the crystal's structure and ground state.", "DFT often gives a metal weak moments that the real one lacks, so this one's may not be real."]}, "run_times": {"this_property": ["Our DFT code, r²SCAN single point with Bader charges (5 atoms, 686 k-points, spin-polarised): 41 s on 4 vCPUs (Intel Xeon)."]}}